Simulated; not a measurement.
{"formula": "C13H13F3N2O2", "space_group": "P-1", "property": "spin–orbit splittings at the band edges", "method": {"name": "r²SCAN with spin–orbit coupling", "program": "dft", "known_error": "In our tests on 11 semiconductors with no atom heavier than tellurium, r²SCAN's split-off energies were typically 5% under the measured ones (in Carrier and Wei, arXiv:cond-mat/0403409), while its gaps are usually too narrow, and its spin splittings have had only one test against measurement (Sakano et al., arXiv:1205.3005)."}, "notes": ["The bands, and so the gap, were made self-consistent with spin–orbit coupling, with no atom moved.", "The crystal has an inversion, which with time reversal keeps every level twofold, so no band's spins are split.", "Coordinates of k are in the reciprocal axes of the conventional cell.", "The remaining notes are on the crystal's structure and ground state.", "In a crystal of molecules, the gap in r²SCAN+rVV10 was typically 35 to 45% narrower than by G₀W₀ in our tests."], "caution": "The crystal's structure or ground state is in some doubt; see the notes after the results.", "structure": {"cell": {"a": 7.206, "b": 7.877, "c": 10.763, "alpha": 93.95, "beta": 85.55, "gamma": 93.99}, "sites": [["C", "2i", -0.0054, 0.1997, 0.3229], ["C", "2i", 0.0571, 0.7245, 0.5481], ["C", "2i", 0.1155, 0.2966, 0.1281], ["C", "2i", 0.1679, 0.699, 0.223], ["C", "2i", 0.1978, 0.4378, 0.06], ["C", "2i", 0.2166, 0.6099, 0.1007], ["C", "2i", 0.2694, 0.4237, 0.9321], ["C", "2i", 0.2959, 0.288, 0.8439], ["C", "2i", 0.3258, 0.5911, 0.8981], ["C", "2i", 0.3773, 0.3229, 0.7263], ["C", "2i", 0.4063, 0.6267, 0.7805], ["C", "2i", 0.4022, 0.1766, 0.6322], ["C", "2i", 0.4314, 0.4897, 0.6944], ["H", "2i", 0.017, 0.7067, 0.2385], ["H", "2i", 0.0641, 0.34, 0.4934], ["H", "2i", 0.097, 0.1035, 0.323], ["H", "2i", 0.1262, 0.8594, 0.7224], ["H", "2i", 0.1128, 0.8251, 0.4884], ["H", "2i", 0.1633, 0.6329, 0.5509], ["H", "2i", 0.2334, 0.8278, 0.2262], ["H", "2i", 0.2116, 0.6287, 0.2979], ["H", "2i", 0.2121, 0.9354, 0.0015], ["H", "2i", 0.252, 0.1589, 0.8666], ["H", "2i", 0.4273, 0.9048, 0.94], ["H", "2i", 0.4498, 0.7552, 0.7557], ["H", "2i", 0.5032, 0.4879, 0.3974], ["O", "2i", 0.0756, 0.3374, 0.2503], ["O", "2i", 0.0833, 0.1524, 0.0809], ["N", "2i", 0.2905, 0.699, 1.002], ["N", "2i", 0.3309, 0.875, 1.0104], ["F", "2i", 0.2386, 0.1131, 0.5877], ["F", "2i", 0.5257, 0.9569, 0.3194], ["F", "2i", 0.5154, 0.2176, 0.5319]], "relaxed_in": "r²SCAN+rVV10", "starting_structure": "a measured one from the Crystallography Open Database"}, "values": {"r²SCAN_gap_without_the_coupling_eV": 3.37, "r²SCAN_gap_with_the_coupling_eV": 3.37, "valence_top_at": "near k = (−0.12, 0.33, 0.38)", "conduction_bottom_at": "near k = (0.37, 0.25, 0.38)", "valence_spin_splitting_meV": 0, "valence_spin_splitting_coefficient_α_eV_Å": 0, "conduction_spin_splitting_meV": 0, "conduction_spin_splitting_coefficient_α_eV_Å": 0}, "ground_state": {"method": "r²SCAN+rVV10", "program": "dft", "energy_above_hull_meV_per_atom": 278, "magnetic_order": "none"}, "notes_on_the_results": {"notes": ["Without the coupling, neither edge is a threefold level that lies clear of the other bands, so no split-off energy is given.", "The remaining notes are on the crystal's structure and ground state.", "The crystal's relaxation moved far from the starting structure.", "Its volume ends 6% smaller and its cell's a ends 9% shorter than in the measured structure from which it began. The calculation leaves out thermal and zero-point expansion."]}, "run_times": {"this_property": ["r²SCAN single point, 2 runs (66 atoms): 9 s (18 k-points) and 28 s (72 k-points) on 16 vCPUs (Intel Xeon).", "r²SCAN single point with band energies, 2 runs (66 atoms, 18 k-points): 28 s (bands at 39 k-points) and 68 s (bands at 96 k-points) on 16 vCPUs (Intel Xeon).", "r²SCAN+SOC single point with band energies (66 atoms, 18 k-points, with a search for the band edges over many further k-points): 49 s on 16 vCPUs (Intel Xeon).", "Together these used 49 vCPU-minutes."]}}